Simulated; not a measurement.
{"title": "On GaF₃(01-12) at its fivefold site, one Ga atom takes 3 acac in exchange for the surface's halide", "sort": "ligand exchange", "process": "A model of a step in thermal atomic layer etching. Materials and reagents are varied systematically, so this pair needn't be a known or workable etch.", "surface": "GaF₃(01-12) at its fivefold site. The reacting atom is one of the top Ga atoms, chosen for its low coordination. It starts with 5 F as neighbours, of which no F is terminal.", "notation": "Each energy is that of its equation's right side less the left, so it's negative where energy is released. What isn't in square brackets is a gas. acac is acetylacetonate.", "series": [{"series": "On fluorides and fluorinated surfaces, a metal atom takes 3 acac in exchange for the surface's halide", "what_changes": "the surface", "here": "GaF₃(01-12) at its fivefold site"}, {"series": "On surfaces of GaF₃, a metal atom takes 3 acac in exchange for the surface's halide", "what_changes": "the face or the site", "here": "GaF₃(01-12) at its fivefold site"}, {"series": "On the fivefold site of the (01-12) face of a trifluoride of corner-sharing octahedra, a metal atom takes 3 acac in exchange for the surface's halide", "what_changes": "the compound", "here": "GaF₃"}, {"series": "On GaF₃(01-12) at its fivefold site, one Ga atom takes 3 of an anionic ligand in exchange for the surface's halide", "what_changes": "the ligand", "here": "acac"}, {"series": "On GaF₃(01-12) at its fivefold site, one Ga atom takes one acac after another", "what_changes": "their number", "here": 3}, {"series": "On fluorides and fluorinated surfaces, a metal atom takes as many acac as its valence", "what_changes": "the surface", "here": "GaF₃(01-12) at its fivefold site"}], "method": {"slab": "The slab was cut from the crystal, at r²SCAN+rVV10's lattice, as a stoichiometric and nonpolar one whose ending the learned potential PET-MAD chose. Both its sides were relaxed in r²SCAN+rVV10 before its lowest atoms were held. For this record DFT relaxed all but the 56 held atoms of the slab's 192 (Ga₄₈F₁₄₄), in a periodic cell of 14.21 by 14.21 Å at 86° (2.01 nm²) that is 30 Å high.", "dft": "Plane-wave PAW DFT in our DFT code, with a cutoff of 570 eV (around which the plane waves fade out), the Γ point alone, Gaussian smearing of 0.02 eV and a dipole correction. Each gas is one molecule in a box, at the same cutoff. Structures were converged on r²SCAN+rVV10's own forces, to 0.03 eV/Å unless a doubt says otherwise, by our optimiser, in which a learned potential only chooses the next point. Each energy is then a single point with a search for lower electronic states, magnetic ones included. The values in HSE06-D3(BJ), rev-vdW-DF2, RPBE and ωB97M-V are such single points on r²SCAN+rVV10's structures, and not those methods' own minima or saddles. RPBE has no dispersion term, so can put a state that dispersion binds, as it does a large adsorbed molecule, far too high.", "search": "Each changed surface was searched with the potential PET-MAD-S 1.6, learned from r²SCAN without spin, with D3(BJ) added, in 480 to 528 relaxations from random starts, short hot dynamics, ligands placed anew and hops of anions. Only forms in which every ligand is whole and bonded to the reacting atom, and no other metal atom has moved by over 1.6 Å, were counted. Those counts include a deeper search, from new starts and with more moves of anions, for the surface with 2 acac on its Ga atom and 2 F fewer, the surface with 3 acac on its Ga atom and 3 F fewer and the surface without its Ga atom and 3 F. The vacancy was also searched without the limit on moves. More starts were then made from these states' forms and their relatives' (with other ligands, or more or fewer, on this slab or a like one), and most were first relaxed and ranked with a second learned potential. Such a start led DFT to the given form of [the surface without its Ga atom and 3 F, with its other metal atoms free to change sites]. This record's counts and times leave out that ranking, and the starts that weren't kept. Molecules' shapes and spins were searched with the learned potential OrbMol-v2. DFT relaxed the lowest one or few of each, and its own lowest is given. A lower form may exist.", "crystal": "The bulk crystal is GaF₃ in the space group R-3c, relaxed in r²SCAN+rVV10, with a 5×5×5 mesh of k-points."}, "known_errors": ["This sort missed our check against the temperatures at which chlorosilanes and TiCl₄ begin to etch fluoride powders, which tests only an order. Over 17 cases, the energy of an atom's whole removal from one flat face in r²SCAN+rVV10 put 28 of 38 like pairs (74%) in the measured order, where the mark was 75% and chance gives 50%. Those cases rest on seven slabs, and no other ligand or sort of surface was tested.", "A search with twice the effort and another seed led DFT to a form of one of the changed surfaces over 0.1 eV lower in 11 of 46 repeated cases (by up to 1.33 eV). Those repeats were made without any deeper search. On halides, slabs with 1.5 to 2.1 times the atoms changed 12 cases' energies by 0.076 eV on average (2.1% of their mean size), and by at most 0.22. VASP, on the same structures and where it found the same total moments, changed 26 cases' energies by 0.035 eV on average (1.3% of their mean size), and by at most 0.18. A finer k-mesh changed 24 cases' energies by 0.007 eV on average (0.2% of their mean size), and by at most 0.08.", "With two or more ligands on the atom, one search alone can miss a far lower form. ", "Molecules and crystals passed our check of the changes between like cases, against measured or tabulated enthalpies, which include the vibrations that these energies lack. r²SCAN+rVV10's mean errors, with their shares of the enthalpies' mean size, were 0.17 eV (5%) for 19 sublimations of halides, 0.10 eV (9%) for 13 gaseous dimers and adducts, 0.31 eV (33%) for 9 gas reactions that each exchange two to four F for Cl (half of it from InF₃ alone) and 0.33 eV (35%) for 4 reactions that form gaseous acetylacetonates. In the first two groups its values mostly lie above the enthalpies. On r²SCAN+rVV10's structures the four shares were 4, 8, 50 and 52% in HSE06-D3(BJ); 11, 10, 39 and 46% in rev-vdW-DF2; 43, 42, 41 and 53% in RPBE; 4, 5, 35 and 24% in ωB97M-V.", "Energies are electronic ones, extrapolated to no smearing, with no zero-point, thermal or entropy terms and no spin–orbit coupling. They hold for this slab and coverage, and the slab's size wasn't varied for this case.", "These are differences between minima. No barrier was calculated, nor any decomposition of the ligands, and each gas is the one written molecule, though some would condense or form larger ones."], "values": [{"quantity": "energy to take up the last ligand from its acid", "definition": "[the surface with 2 acac on its Ga atom and 2 F fewer] + Hacac → [the surface with 3 acac on its Ga atom and 3 F fewer] + HF", "eV": {"r²SCAN+rVV10": 1.12, "HSE06-D3(BJ)": 1.07, "rev-vdW-DF2": 0.93, "RPBE": 1.57, "ωB97M-V": 0.98}, "agreement": "The 4 methods with dispersion agree on the sign, and span 0.19 eV, or 17% of r²SCAN+rVV10's value. RPBE, without dispersion, has the same sign as r²SCAN+rVV10."}, {"quantity": "energy for the atom to leave with its ligands", "definition": "[the surface with 3 acac on its Ga atom and 3 F fewer] → [the surface without its Ga atom and 3 F] + Ga(acac)₃", "eV": {"r²SCAN+rVV10": 3.5, "HSE06-D3(BJ)": 2.87, "rev-vdW-DF2": 2.54, "RPBE": -1.18, "ωB97M-V": 3.58}, "agreement": "The 4 methods with dispersion agree on the sign, and span 1.04 eV, or 30% of r²SCAN+rVV10's value. RPBE, without dispersion, has the opposite sign to r²SCAN+rVV10."}, {"quantity": "energy for the atom to leave as its plain halide", "definition": "[the starting surface] → [the surface without its Ga atom and 3 F] + GaF₃", "eV": {"r²SCAN+rVV10": 4.76, "HSE06-D3(BJ)": 4.23, "rev-vdW-DF2": 3.73, "RPBE": 2.28, "ωB97M-V": 4.55}, "agreement": "The 4 methods with dispersion agree on the sign, and span 1.03 eV, or 22% of r²SCAN+rVV10's value. RPBE, without dispersion, has the same sign as r²SCAN+rVV10."}, {"quantity": "energy of the whole removal from this site", "definition": "[the starting surface] + 3 Hacac → [the surface without its Ga atom and 3 F] + Ga(acac)₃ + 3 HF", "eV": {"r²SCAN+rVV10": 3.48, "HSE06-D3(BJ)": 3.07, "rev-vdW-DF2": 2.83, "RPBE": 2.12, "ωB97M-V": 3.17}, "agreement": "The 4 methods with dispersion agree on the sign, and span 0.65 eV, or 19% of r²SCAN+rVV10's value. RPBE, without dispersion, has the same sign as r²SCAN+rVV10."}, {"quantity": "energy of the vacancy's healing", "definition": "[the surface without its Ga atom and 3 F] → [the surface without its Ga atom and 3 F, with its other metal atoms free to change sites]", "eV": {"r²SCAN+rVV10": -1.06, "HSE06-D3(BJ)": -1.05, "rev-vdW-DF2": -1.06, "RPBE": -1.36, "ωB97M-V": -1.1}, "agreement": "The 4 methods with dispersion agree on the sign, and span 0.05 eV, or 5% of r²SCAN+rVV10's value. RPBE, without dispersion, has the same sign as r²SCAN+rVV10."}, {"quantity": "energy of the whole removal from the bulk crystal", "definition": "[one Ga atom's share of the bulk crystal] + 3 Hacac → Ga(acac)₃ + 3 HF", "eV": {"r²SCAN+rVV10": 1.65, "HSE06-D3(BJ)": 1.37, "rev-vdW-DF2": 1.32, "RPBE": 0.98, "ωB97M-V": 1.38}, "agreement": "The 4 methods with dispersion agree on the sign, and span 0.33 eV, or 20% of r²SCAN+rVV10's value. RPBE, without dispersion, has the same sign as r²SCAN+rVV10."}, {"quantity": "energy to take up the last ligand from another reagent", "definition": "[the surface with 2 acac on its Ga atom and 2 F fewer] + Sn(acac)₂ → [the surface with 3 acac on its Ga atom and 3 F fewer] + SnF(acac)", "eV": {"r²SCAN+rVV10": 0.89, "HSE06-D3(BJ)": 0.84, "rev-vdW-DF2": 0.67, "RPBE": 1.01, "ωB97M-V": 0.83}, "agreement": "The 4 methods with dispersion agree on the sign, and span 0.22 eV, or 25% of r²SCAN+rVV10's value. RPBE, without dispersion, has the same sign as r²SCAN+rVV10."}, {"quantity": "energy of the whole removal from this site by that reagent", "definition": "[the starting surface] + 3 Sn(acac)₂ → [the surface without its Ga atom and 3 F] + Ga(acac)₃ + 3 SnF(acac)", "eV": {"r²SCAN+rVV10": 2.79, "HSE06-D3(BJ)": 2.39, "rev-vdW-DF2": 2.05, "RPBE": 0.42, "ωB97M-V": 2.73}, "agreement": "The 4 methods with dispersion agree on the sign, and span 0.74 eV, or 27% of r²SCAN+rVV10's value. RPBE, without dispersion, has the same sign as r²SCAN+rVV10."}], "notes": ["In the search for the surface with 2 acac on its Ga atom and 2 F fewer, the learned potential met a form 1.17 eV below its own lowest, in which a ligand was no longer bonded to the reacting atom, and which DFT didn't calculate. That form was passed over, so the state may be metastable.", "In the search for the surface with 3 acac on its Ga atom and 3 F fewer, the learned potential met a form 2.93 eV below its own lowest, in which a ligand was no longer bonded to the reacting atom, and which DFT didn't calculate. That form was passed over, so the state may be metastable.", "The energies of leaving and removal are to the vacancy at the atom's own site. Adding the energy of healing gives them once its neighbours have moved."], "states": {"about": "All of these are r²SCAN+rVV10's, unless a key names another method. An atom's number is its place in the cell, and a bonded neighbour is any atom within about 1.3 times the sum of the covalent radii. A slab's gap and edges are those of the whole thin slab at its k-points, surface states and underside included, so they aren't the material's own. Where a molecule has no bound empty level, its LUMO is a state of its box. The dipole is the whole cell's, and is positive where its positive end is on top. Numbers differ from state to state. Positions are those of the reacting atom, its ligands and their bonded neighbours, or of the atoms around a vacancy, with the vacuum along +z.", "each": [{"state": "the starting surface", "formula": "Ga₄₈F₁₄₄", "bonded_neighbours_Å": {"Ga44": "F173 1.83, F96 1.84, F172 1.84, F171 1.85, F175 1.85"}, "bonds_that_tie_it_to_the_surface_Å": {"Ga44": [1.83, 1.84, 1.84, 1.85, 1.85]}, "bader_charges_e": {"Ga44": 2.23}, "gap_eV": {"r²SCAN+rVV10": 4.49, "HSE06-D3(BJ)": 6.03}, "band_edges_from_the_vacuum_eV": {"r²SCAN+rVV10": {"highest_filled": -10.25, "lowest_empty": -5.76}, "HSE06-D3(BJ)": {"highest_filled": -11.43, "lowest_empty": -5.4}}, "dipole_e_Å": 0.0, "positions_Å": "Ga44 1.17 7.77 14.68; F96 -0.48 7.32 15.37; F171 2.97 8.10 14.45; F172 1.01 9.45 15.44; F173 0.60 8.18 12.99; F175 1.55 5.98 14.48"}, {"state": "the surface with 2 acac on its Ga atom and 2 F fewer", "formula": "Ga₄₈C₁₀H₁₄O₄F₁₄₂", "other_starts_relaxed_by_dft_lie_higher_by_eV": [0.0], "bonded_neighbours_Å": {"Ga44": "F96 1.87, F170 1.91, F171 1.92, F173 1.94, O197 1.89, O205 2.07"}, "bonds_that_tie_it_to_the_surface_Å": {"Ga44": [1.87, 1.91, 1.92, 1.94]}, "ligands'_bonds_to_metal_atoms_Å": ["acac: O191–Ga46 1.84, O197–Ga44 1.89", "acac: O205–Ga44 2.07, O205–Ga48 1.98, O211–Ga29 1.86"], "rise_from_its_starting_place_Å": 0.35, "bader_charges_e": {"Ga44": 2.21, "O191": -1.26, "O197": -1.27, "O205": -1.24, "O211": -1.27, "sum over the ligands": -1.18}, "gap_eV": {"r²SCAN+rVV10": 2.82, "HSE06-D3(BJ)": 3.7}, "dipole_e_Å": 2.07}, {"state": "the surface with 3 acac on its Ga atom and 3 F fewer", "formula": "Ga₄₈C₁₅H₂₁O₆F₁₄₁", "other_starts_relaxed_by_dft_lie_higher_by_eV": [0.0, 0.0, 0.29, 1.24], "bonded_neighbours_Å": {"Ga44": "F96 1.88, F173 1.96, F170 2.03, O196 1.91, O224 1.97, O204 2.08"}, "bonds_that_tie_it_to_the_surface_Å": {"Ga44": [1.88, 1.96, 2.03]}, "ligands'_bonds_to_metal_atoms_Å": ["acac: O190–Ga46 1.88, O196–Ga44 1.91", "acac: O204–Ga44 2.08, O204–Ga48 2.13, O210–Ga29 1.87", "acac: O218–Ga45 1.87, O224–Ga44 1.97"], "rise_from_its_starting_place_Å": 1.31, "bader_charges_e": {"Ga44": 2.19, "O190": -1.24, "O196": -1.26, "O204": -1.23, "O210": -1.25, "O218": -1.26, "O224": -1.26, "sum over the ligands": -1.82}, "gap_eV": {"r²SCAN+rVV10": 2.98, "HSE06-D3(BJ)": 3.93}, "band_edges_from_the_vacuum_eV": {"r²SCAN+rVV10": {"highest_filled": -6.2, "lowest_empty": -3.22}, "HSE06-D3(BJ)": {"highest_filled": -6.74, "lowest_empty": -2.81}}, "dipole_e_Å": 2.97, "positions_Å": "Ga29 -2.05 11.22 14.79; Ga44 1.34 7.54 16.00; Ga45 1.02 4.19 15.07; Ga46 4.70 7.81 15.08; Ga48 1.48 11.30 15.07; F96 -0.38 7.47 15.23; F170 2.88 8.14 14.80; F173 1.58 5.97 14.84; O190 5.07 8.60 16.74; C191 5.43 8.02 17.84; C192 6.70 8.52 18.43; C193 4.71 7.01 18.46; C194 3.44 6.57 18.05; C195 2.78 5.45 18.77; O196 2.88 7.14 17.06; H197 6.77 8.32 19.50; H198 6.83 9.58 18.23; H199 7.53 8.00 17.94; H200 5.14 6.55 19.34; H201 3.34 5.16 19.66; H202 2.72 4.59 18.10; H203 1.76 5.71 19.04; O204 1.18 9.59 16.31; C205 1.16 9.98 17.60; C206 2.41 9.79 18.39; C207 0.09 10.57 18.23; C208 -1.10 10.98 17.59; C209 -2.11 11.82 18.28; O210 -1.27 10.64 16.39; H211 2.54 10.60 19.09; H212 3.27 9.72 17.72; H213 2.35 8.85 18.95; H214 0.24 10.87 19.25; H215 -1.97 12.86 17.97; H216 -2.01 11.77 19.37; H217 -3.12 11.53 17.97; O218 0.59 4.72 16.81; C219 -0.40 4.48 17.61; C220 -0.91 3.09 17.75; C221 -0.94 5.50 18.38; C222 -0.56 6.85 18.40; C223 -1.25 7.75 19.38; O224 0.35 7.39 17.69; H225 -1.67 3.01 18.53; H226 -0.08 2.42 17.97; H227 -1.34 2.72 16.82; H228 -1.73 5.22 19.06; H229 -1.79 7.18 20.14; H230 -1.95 8.36 18.82; H231 -0.52 8.41 19.86"}, {"state": "Hacac", "formula": "C₅H₈O₂", "bonded_neighbours_Å": {"H1": "O8 1.03"}, "bader_charges_e": {"H1": 0.65, "O8": -1.2}}, {"state": "HF", "formula": "HF", "bonded_neighbours_Å": {"H1": "F2 0.92"}, "bader_charges_e": {"H1": 0.72, "F2": -0.72}}, {"state": "the surface without its Ga atom and 3 F", "formula": "Ga₄₇F₁₄₁", "other_starts_relaxed_by_dft_lie_higher_by_eV": [0.08, 0.1, 0.12, 0.19], "bonded_neighbours_Å": {"F170": "Ga40 1.77", "F172": "Ga44 1.72", "F95": "Ga15 1.73", "Ga47": "F180 1.72, F158 1.84, F173 1.89, F166 1.92, F76 1.93", "Ga44": "F172 1.72, F168 1.85, F169 1.89, F98 1.91, F171 1.92", "Ga45": "F179 1.72, F140 1.83, F127 1.86, F148 1.94, F167 1.97", "Ga31": "F174 1.86, F138 1.87, F141 1.90, F139 1.91, F137 1.92, F140 1.94"}, "gap_eV": {"r²SCAN+rVV10": 4.33, "HSE06-D3(BJ)": 5.87}, "dipole_e_Å": 0.64, "positions_Å": "Ga31 8.52 7.81 14.83; Ga44 1.09 4.17 14.93; Ga45 5.00 7.67 15.12; Ga47 1.45 11.27 14.92; F95 12.64 7.85 16.36; F170 0.66 8.26 12.97; F172 1.39 5.84 15.25"}, {"state": "Ga(acac)₃", "formula": "GaC₁₅H₂₁O₆", "bonded_neighbours_Å": {"Ga1": "O16 1.95, O22 1.95, O2 1.96, O30 1.96, O36 1.96, O8 1.96"}, "bader_charges_e": {"Ga1": 2.09, "O2": -1.23, "O8": -1.24, "O16": -1.23, "O22": -1.23, "O30": -1.24, "O36": -1.23}, "homo_lumo_gap_eV": {"r²SCAN+rVV10": 3.7, "HSE06-D3(BJ)": 4.53}, "positions_Å": "Ga1 10.62 9.77 10.06; O2 10.84 8.56 8.54; C3 10.01 7.67 8.16; C4 10.48 6.82 7.02; C5 8.75 7.45 8.71; C6 8.19 8.21 9.75; C7 6.81 7.90 10.24; O8 8.77 9.18 10.34; H9 11.41 6.33 7.30; H10 9.75 6.07 6.73; H11 10.70 7.46 6.16; H12 8.15 6.66 8.30; H13 6.84 7.70 11.31; H14 6.18 8.79 10.10; H15 6.36 7.06 9.72; O16 12.47 10.35 9.83; C17 12.85 11.38 9.20; C18 14.33 11.63 9.24; C19 12.02 12.26 8.49; C20 10.64 12.11 8.36; C21 9.86 13.10 7.55; O22 9.95 11.18 8.89; H23 14.62 12.53 8.71; H24 14.85 10.77 8.81; H25 14.65 11.71 10.28; H26 12.49 13.10 8.00; H27 9.10 13.56 8.19; H28 9.33 12.57 6.76; H29 10.49 13.87 7.11; O30 10.40 10.99 11.57; C31 10.49 10.68 12.80; C32 10.17 11.79 13.76; C33 10.87 9.43 13.30; C34 11.24 8.34 12.50; C35 11.66 7.05 13.15; O36 11.25 8.33 11.23; H37 10.29 11.49 14.80; H38 9.14 12.11 13.59; H39 10.81 12.64 13.55; H40 10.91 9.30 14.37; H41 11.65 7.11 14.24; H42 12.67 6.80 12.81; H43 11.00 6.25 12.81"}, {"state": "GaF₃", "formula": "GaF₃", "bonded_neighbours_Å": {"Ga1": "F4 1.72, F2 1.72, F3 1.72"}, "bader_charges_e": {"Ga1": 2.07, "F4": -0.69}}, {"state": "the surface without its Ga atom and 3 F, with its other metal atoms free to change sites", "formula": "Ga₄₇F₁₄₁", "other_starts_relaxed_by_dft_lie_higher_by_eV": [0.74, 0.94, 0.95, 1.15, 1.26], "bonded_neighbours_Å": {"F172": "Ga45 1.95, Ga44 1.96", "Ga45": "F95 1.85, F170 1.86, F169 1.90, F172 1.95, F97 1.98, F96 1.99", "F169": "Ga45 1.90, Ga47 1.97", "F170": "Ga45 1.86, Ga40 1.89", "F95": "Ga45 1.85, Ga15 1.92", "Ga15": "F174 1.71, F179 1.89, F99 1.90, F177 1.91, F95 1.92", "Ga31": "F139 1.72, F138 1.84, F137 1.90, F166 1.91, F127 2.01", "Ga16": "F102 1.85, F101 1.87, F100 1.89, F177 1.90, F99 1.91, F98 1.93"}, "gap_eV": {"r²SCAN+rVV10": 4.44, "HSE06-D3(BJ)": 5.98}, "dipole_e_Å": 0.3}, {"state": "Sn(acac)₂", "formula": "SnC₁₀H₁₄O₄", "bonded_neighbours_Å": {"Sn1": "O8 2.15, O22 2.15, O2 2.26, O16 2.26"}, "bader_charges_e": {"Sn1": 1.45, "O22": -1.25}}, {"state": "SnF(acac)", "formula": "SnC₅H₇O₂F", "bonded_neighbours_Å": {"Sn1": "F2 1.96, O9 2.13, O3 2.13"}, "bader_charges_e": {"Sn1": 1.44, "F2": -0.76, "O9": -1.25}}]}, "run_times": ["r²SCAN+rVV10 relaxation in our DFT code, with the learned potential PET-MAD choosing the steps, 19 runs (188 to 231 atoms): 59 to 818 s each on 16 vCPUs (AMD EPYC, AMD EPYC 9755, Intel Xeon).", "r²SCAN+rVV10 single point in our DFT code, with a search for lower electronic states, 19 runs (188 to 231 atoms): 98 to 435 s each on 16 vCPUs (AMD EPYC, AMD EPYC 9755, Intel Xeon).", "search for low forms with the learned potential PET-MAD and D3(BJ), 9 runs (188 to 231 atoms): 2,524 to 8,353 s each on 16 vCPUs (AMD EPYC, Intel Xeon).", "search for low forms with the learned potential PET-MAD and D3(BJ) (192 atoms): 2,441 s on 32 vCPUs (Intel Xeon).", "rev-vdW-DF2 single point in our DFT code, with a search for lower electronic states, 5 runs (188 to 231 atoms): 71 to 220 s each on 16 vCPUs (AMD EPYC, AMD EPYC 9755).", "RPBE single point in our DFT code, with a search for lower electronic states, 5 runs (188 to 231 atoms): 50 to 207 s each on 16 vCPUs (AMD EPYC, AMD EPYC 9755, Intel Xeon).", "HSE06-D3(BJ) single point in our DFT code, with a search for lower electronic states, 4 runs (188 to 231 atoms): 20 to 26 s each on one H200.", "ωB97M-V single point in our DFT code, with a search for lower electronic states, 3 runs (192 to 231 atoms): 58 to 79 s each on one H200.", "search for a molecule's low forms with the learned potential OrbMol-v2, 6 runs (2 to 43 atoms): 16 to 932 s each on 8 vCPUs (AMD EPYC).", "r²SCAN+rVV10 relaxation of a molecule in our DFT code, with the learned potential OrbMol-v2 choosing the steps, 6 runs (2 to 43 atoms): 12 to 823 s each on 16 vCPUs (AMD EPYC).", "r²SCAN+rVV10 single point of a molecule in our DFT code, with a search for lower electronic states, 4 runs (2 to 16 atoms): 29 to 53 s each on 8 vCPUs (AMD EPYC).", "rev-vdW-DF2 single point of a molecule in our DFT code, with a search for lower electronic states, 4 runs (2 to 16 atoms): 18 to 34 s each on 8 vCPUs (AMD EPYC).", "RPBE single point of a molecule in our DFT code, with a search for lower electronic states, 4 runs (2 to 16 atoms): 9 to 20 s each on 8 vCPUs (AMD EPYC).", "HSE06-D3(BJ) single point of a molecule in our DFT code, with a search for lower electronic states, 4 runs (15 to 43 atoms): 13 to 19 s each on one H200.", "ωB97M-V single point of a molecule in our DFT code, with a search for lower electronic states, 4 runs (15 to 43 atoms): 21 to 34 s each on one H200.", "HSE06-D3(BJ) single point of a molecule in our DFT code, with a search for lower electronic states, 2 runs (2 to 4 atoms): 19 to 23 s each on 8 vCPUs (AMD EPYC).", "ωB97M-V single point of a molecule in our DFT code, with a search for lower electronic states, 2 runs (2 to 4 atoms): 61 to 66 s each on 8 vCPUs (AMD EPYC).", "ωB97M-V single point in our DFT code, with a search for lower electronic states, 2 runs (188 atoms): 59 to 64 s each on one H100.", "r²SCAN+rVV10 single point of a molecule in our DFT code, with a search for lower electronic states, 2 runs (29 to 43 atoms): 47 to 74 s each on 16 vCPUs (AMD EPYC).", "rev-vdW-DF2 single point of a molecule in our DFT code, with a search for lower electronic states, 2 runs (29 to 43 atoms): 32 to 44 s each on 16 vCPUs (AMD EPYC).", "RPBE single point of a molecule in our DFT code, with a search for lower electronic states, 2 runs (29 to 43 atoms): 17 to 26 s each on 16 vCPUs (AMD EPYC).", "HSE06-D3(BJ) single point in our DFT code, with a search for lower electronic states (188 atoms): 21 s on one H100.", "r²SCAN+rVV10 single point of the bulk crystal in our DFT code, with a search for lower electronic states (8 atoms): 5 s on 16 vCPUs (AMD EPYC).", "rev-vdW-DF2 single point of the bulk crystal in our DFT code, with a search for lower electronic states (8 atoms): 5 s on 16 vCPUs (AMD EPYC).", "RPBE single point of the bulk crystal in our DFT code, with a search for lower electronic states (8 atoms): 4 s on 16 vCPUs (AMD EPYC).", "HSE06-D3(BJ) single point of the bulk crystal in our DFT code, with a search for lower electronic states (8 atoms): 56 s on 16 vCPUs (AMD EPYC).", "ωB97M-V single point of the bulk crystal in our DFT code, with a search for lower electronic states (8 atoms): 18 s on one H200."]}